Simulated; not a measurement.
{"formula": "Sc3AlO", "space_group": "P6_3/mmc", "property": "relaxed structure and formation energy", "method": {"name": "r²SCAN", "program": "dft", "known_error": "On compounds other than oxides and halides in our tests, it missed measured formation enthalpies by 0.06 eV per atom and volumes by 1.6% on average. Its competing phases and elements may have used any of our builds. Put on one zero, their energies agreed within 0.13 meV per atom in nine of ten, but about one magnetic run in fifty ended in another state."}, "notes": ["A learned potential took the relaxation's first steps, and DFT finished it. No distortion of lower symmetry was looked for, except any that an order of spins or orbitals brings, so the crystal may be unstable against one.", "The hull is built from a list of measured and predicted phases of these elements, in the same method. Most of those were relaxed by a learned potential and then loosely by DFT, which in a few left the potential's cell as it was.", "In our tests the cohesive energies of 22 transition metals missed by 0.4 eV per atom on average, and a compound carries its elements' errors in proportion.", "The states at the Fermi level are averaged over about 0.1 eV.", "The formation energy is relative to hcp Sc (ferromagnetic in r²SCAN, unlike the real metal; the moments lower that metal by about 40 meV per Sc atom), fcc Al and O₂ molecules.", "r²SCAN can give a metal moments that are too large, or that the real one lacks, and can choose the wrong order."], "caution": "Some of these results are doubtful; see the notes after them.", "values": {"formation_energy_eV_per_atom": -1.541, "energy_above_hull_meV_per_atom": 24, "cohesive_energy_eV_per_atom": 5.24, "band_gap_eV": 0.0, "states_at_fermi_level_per_eV_per_atom": 0.56, "unenhanced_sommerfeld_coefficient_mJ_per_K2_per_mol_of_atoms": 1.33, "density_g_per_cm3": 3.46, "volume_Å3_per_atom": 17.08, "magnetic_order": "ferromagnetic", "kind_of_order_is_decided_in_this_method": false, "net_moment_μB_per_formula_unit": 1.19, "dimensions_of_bonding": 3, "is_polar": false, "nearest_neighbours_Å": {"Sc–O": 2.21, "Sc–Al": 3.09}, "neighbours": {"Sc": "2 O at 2.21 Å (72° apart), 8 Sc (2 at 3.08, 2 at 3.10 and 4 at 3.14 Å) and 4 Al (2 at 3.09 and 2 at 3.13 Å)", "Al": "12 Sc (6 at 3.09 and 6 at 3.13 Å) [anticuboctahedron]", "O": "6 Sc at 2.21 Å [OSc₆ octahedron]"}, "lowest_mixture_of_other_formulas": [{"formula": "Sc9Al3O2", "space_group": "P-3m1", "share_of_atoms": 0.8, "formation_energy_eV_per_atom": -1.184, "structure_is_from": "Alexandria"}, {"formula": "Sc2O3", "space_group": "Ia-3", "share_of_atoms": 0.143, "formation_energy_eV_per_atom": -3.857, "structure_is_from": "the Materials Project"}, {"formula": "ScAl", "space_group": "Pbam", "share_of_atoms": 0.057, "formation_energy_eV_per_atom": -0.479, "structure_is_from": "OQMD"}], "energy_above_that_mixture_meV_per_atom": -15}, "structure": {"cell": {"a": 6.181, "c": 5.161}, "sites": [["Sc", "6h", 0.8328, 0.6656, 0.25], ["Al", "2c", "1/3", "2/3", 0.25], ["O", "2a", 0, 0, 0]], "relaxed_in": "r²SCAN", "before_relaxation": {"source": "a calculated one from the Alexandria database", "space_group": "P6_3/mmc", "cell": {"a": 6.213, "c": 5.172}, "sites": [["Sc", "6h", 0.8326, 0.6652, 0.25], ["Al", "2c", "1/3", "2/3", 0.25], ["O", "2a", 0, 0, 0]]}}, "notes_on_the_results": {"notes": ["The crystal lies 24 meV per atom above another structure of this formula, one from OQMD in space group Pm-3m. That structure has a formation energy of −1.565 eV per atom and 16.7 Å³ per atom, and is listed with 5 atoms in its primitive cell. On its own mesh of k-points, that structure's gap is zero in r²SCAN.", "The magnetic order is undecided, since a rougher run with opposed spins, which are slight within the atomic spheres, ended near or below parallel spins and wasn't followed up."]}, "run_times": {"relaxation_and_ground_state": ["The learned potential PET-MAD, first guess at the structure, which DFT may not use (10 atoms): 10 s on 4 vCPUs (Intel Xeon).", "r²SCAN single point, 12 runs (10 atoms): from 8 s (252 k-points, light settings) to 42 s (252 k-points, spin-polarised, light settings) on 4 vCPUs (AMD EPYC), summing to 4.2 min.", "r²SCAN single point, 5 runs (spin-polarised, light settings): from 9 s (20 atoms, 126 k-points) to 15 s (10 atoms, 252 k-points) on 16 vCPUs (AMD EPYC), summing to 54 s.", "r²SCAN relaxation (10 atoms, 288 k-points, spin-polarised, 5 steps): 13 s on 16 vCPUs (AMD EPYC).", "r²SCAN relaxation (10 atoms, 252 k-points, 4 steps): 12 s on 4 vCPUs (AMD EPYC).", "r²SCAN single point with band energies (10 atoms, 640 k-points, bands at 136 k-points, spin-polarised): 10 s on 16 vCPUs (AMD EPYC).", "Together these used 39 vCPU-minutes."]}}